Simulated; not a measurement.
{"formula": "Mg2Zr2C", "space_group": "R-3m", "property": "optical response and colour of a metal", "method": {"name": "r²SCAN", "program": "dft", "known_error": "In our tests on 21 metals, its reflectance near 633 nm missed the measured one by 4 percentage points in the median, but by 19 to 28 in copper, TiN and AuAl₂, and in an earlier test by 38 in VN."}, "notes": ["The spectrum is that of independent particles, without local fields or spin–orbit coupling. The free electrons' damping isn't calculated, but taken as 0.1 eV. The transitions between bands are smeared by 0.1 eV, and their lifetimes, which would smooth peaks and dips, are left out.", "A reflectance is a flat surface's at normal incidence, and the colour is that of its mirror reflection in daylight. They and ε are means over polarisations. The film is free-standing and has that mean ε, and the sunlight is AM1.5G. The sphere is far smaller than the wavelength, and a value for a range is a mean over photon energy.", "The lowest plasmon is taken as the first energy at which ε₁ rises through zero with an ε₂ under 2, or under 5 if that zero is sharp. The strongest peak of energy loss can lie far higher. Over 8 eV ε₁ often grazes zero, so the plasmon can be many eV wide, and another zero could have counted. Its energy hasn't been tested against measurement."], "values": {"unscreened_plasma_energy_of_free_electrons_eV": 3.29, "least_unscreened_plasma_energy_over_polarisations_eV": 2.57, "polarisation_of_plasmon_and_onset": "across c", "lowest_plasmon_eV": 13.96, "interband_onset_eV": null, "reflectance_percent": {"450 nm": 57, "550 nm": 67, "633 nm": 74, "650 nm": 74}, "permittivity_at_633_nm": {"ε1": -18, "ε2": 20}, "interband_ε2": {"0.5 eV": 28, "0.75 eV": 50, "1 eV": 42, "1.25 eV": 48, "1.5 eV": 42, "2 eV": 18, "3 eV": 7.7, "5 eV": 6.3}, "plasmonic_quality_−ε1/ε2_at_633_nm": 0.9, "colour_CIELAB": {"L*": 86, "a*": 3, "b*": 10, "C*": 10}, "sunlight_absorbed_by_an_opaque_piece_percent": 36, "daylight_through_a_10_nm_film_percent": 29, "width_of_hyperbolic_range_eV": 0.0, "absorption_of_a_small_sphere_in_water_um2_per_um3": {"400 to 700 nm": 22, "700 to 1350 nm": 3.2}, "mean_interband_ε2_from_800_to_2500_nm": 43}, "structure": {"cell": {"a": 3.318, "c": 31.285}, "sites": [["Mg", "6c", 0, 0, 0.2082], ["Zr", "6c", 0, 0, 0.3733], ["C", "3a", 0, 0, 0]], "relaxed_in": "r²SCAN", "starting_structure": "a guess, made by putting other elements into another crystal's structure, and relaxing or resizing it with learned potentials"}, "ground_state": {"method": "r²SCAN", "program": "dft", "energy_above_hull_meV_per_atom": 2, "magnetic_order": "none"}, "notes_on_the_results": {"notes": ["The free electrons' plasma energy is 3.29 eV (3.6 across c and 2.6 along c). The plasmon is given for light polarised across c, where the crystal conducts best. That polarisation's ε₁ first rises through zero at 0.49 eV, but with an ε₂ of 38 that is too damped to count as a plasmon. The lowest zero that is sharp, or has little loss, is the plasmon at 13.96 eV.", "Up to 8 eV, the mean ε₂ of the transitions between bands has local peaks of 54 at 0.8 eV and 4.9 at 7.0 eV. For light polarised across c, the ε₂ of the transitions between bands is already over 1 at 0.3 eV, the lowest energy that is looked at, so no onset is given. A clear window, in which it stays under 1 just above the plasmon, is looked for only where the plasmon lies under 5 eV.", "The absorption of a small sphere of it in water has no strong, clear peak between 0.5 and 5 eV, but rises to 79 μm² per μm³ by 5 eV. The sphere's plasmon needs ε₁ near −3.5 and a small ε₂.", "From 3.63 eV to 4.63 eV, ε₁ is negative for one polarisation and positive for another, and that is the widest of several such stretches. But to count as hyperbolic it has to be larger in size than ε₂ in both, and no such range is 0.05 eV wide. Within that stretch it comes nearest at 4.36 eV, where ε is −2.2 + 6.2i across c and 3.1 + 7.5i along c."]}, "run_times": {"this_property": ["r²SCAN single point with independent-particle optics (5 atoms, 675 k-points, 40 empty bands, k·p interpolation between the k-points): 2.1 min on 4 vCPUs (AMD EPYC)."]}}